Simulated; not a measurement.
{"series": "The resistivity of foreign atoms on the Al site 4d of Al3Nb", "what_changes": "the foreign element", "about": "These values are gathered from the members' own records, and the series may have further members that aren't given here. A pair of members is compared in the methods that have both. The methods disagree on it if two put it in opposite orders, each by more than any stated margin, and it's otherwise too close to tell if one is within that margin. Signs are counted likewise. A percentage is null where the mean size is within the margin. Agreement between methods doesn't show that they're right.", "quantities": [{"quantity": "the added resistivity in the dilute limit, in µΩ·cm per at.%, as a mean over directions", "methods_and_checks": ["The cold residual resistivity of a lone relaxed defect, by plane-wave PAW DFT, with no spin–orbit coupling. This method passed its lab check on elemental metals. The main method differed from the measured residual resistivities of 67 solutes and vacancies, in 12 elemental metals, by 30% on average, where our limit for passing is 35%. The 6 vacancies were off by a factor of 1.6 on average (5 too high), and the 12 solutes in cobalt by a factor of 1.6 on average (11 too low). The worst was a magnetic solute, too low by a factor of 4.9 in r²SCAN, but within a quarter in three other functionals. The main method differed from 6 less certain values, among them Ru's only two, by a factor of 2.3 on average. We found no measurement for Rh, Ir or a compound."], "members": [{"member": "H bound to a vacancy on the Al site 4d", "note": "Its final runs have a smearing of 0.03 eV, in place of our usual 0.1, unless this note says otherwise. Defects add very much in this crystal, as they do in semimetals. The value is only the slope at vanishing concentration, with the pure, cold crystal's Fermi level. A whole at.% would shift and blur the bands, and may add far less, as it may at room temperature. The small cell's value is 17% higher, so the large one's may not have converged. Another form lies within 0.04 eV, and may be the real one.", "r²SCAN": 85.5, "PBEsol": 69.6, "RPBE": 68.8, "LAK": 94.3}, {"member": "N bound to a vacancy on the Al site 4d", "note": "Its final runs have a smearing of 0.03 eV, in place of our usual 0.1, unless this note says otherwise. Defects add very much in this crystal, as they do in semimetals. The value is only the slope at vanishing concentration, with the pure, cold crystal's Fermi level. A whole at.% would shift and blur the bands, and may add far less, as it may at room temperature.", "r²SCAN": 230.0, "PBEsol": 232.0, "RPBE": 247.0, "LAK": 237.0}, {"member": "O bound to a vacancy on the Al site 4d", "note": "Its final runs have a smearing of 0.03 eV, in place of our usual 0.1, unless this note says otherwise. Defects add very much in this crystal, as they do in semimetals. The value is only the slope at vanishing concentration, with the pure, cold crystal's Fermi level. A whole at.% would shift and blur the bands, and may add far less, as it may at room temperature.", "r²SCAN": 200.0, "PBEsol": 175.0, "RPBE": 171.0, "LAK": 213.0}, {"member": "F bound to a vacancy on the Al site 4d", "note": "Its final runs have a smearing of 0.03 eV, in place of our usual 0.1, unless this note says otherwise. Defects add very much in this crystal, as they do in semimetals. The value is only the slope at vanishing concentration, with the pure, cold crystal's Fermi level. A whole at.% would shift and blur the bands, and may add far less, as it may at room temperature.", "r²SCAN": 285.0, "PBEsol": 245.0, "RPBE": 229.0, "LAK": 293.0}, {"member": "Mg", "note": "Its final runs have a smearing of 0.03 eV, in place of our usual 0.1, unless this note says otherwise. Defects add very much in this crystal, as they do in semimetals. The value is only the slope at vanishing concentration, with the pure, cold crystal's Fermi level. A whole at.% would shift and blur the bands, and may add far less, as it may at room temperature. The small cell's value is 50% higher, so the large one's may not have converged. In r²SCAN and PBEsol the program warns that the defect's disturbance fills the supercell.", "r²SCAN": 18.7, "PBEsol": 15.1, "RPBE": 15.6, "LAK": 22.5}, {"member": "Si", "note": "Its final runs have a smearing of 0.03 eV, in place of our usual 0.1, unless this note says otherwise. Defects add very much in this crystal, as they do in semimetals. The value is only the slope at vanishing concentration, with the pure, cold crystal's Fermi level. A whole at.% would shift and blur the bands, and may add far less, as it may at room temperature. The small cell's value is 72% higher, so the large one's may not have converged. In r²SCAN, PBEsol, RPBE and LAK the program warns that the defect's disturbance fills the supercell.", "r²SCAN": 13.6, "PBEsol": 11.0, "RPBE": 11.4, "LAK": 16.4}, {"member": "Cl", "note": "Its final runs have a smearing of 0.03 eV, in place of our usual 0.1, unless this note says otherwise. Defects add very much in this crystal, as they do in semimetals. The value is only the slope at vanishing concentration, with the pure, cold crystal's Fermi level. A whole at.% would shift and blur the bands, and may add far less, as it may at room temperature. The small cell's value is 27% higher, so the large one's may not have converged. In r²SCAN, PBEsol, RPBE and LAK the program warns that the defect's disturbance fills the supercell.", "r²SCAN": 191.0, "PBEsol": 180.0, "RPBE": 173.0, "LAK": 180.0}, {"member": "Ti", "note": "Its final runs have a smearing of 0.03 eV, in place of our usual 0.1, unless this note says otherwise. Defects add very much in this crystal, as they do in semimetals. The value is only the slope at vanishing concentration, with the pure, cold crystal's Fermi level. A whole at.% would shift and blur the bands, and may add far less, as it may at room temperature. The small cell's value is 16% higher, so the large one's may not have converged.", "r²SCAN": 42.0, "PBEsol": 37.6, "RPBE": 41.4, "LAK": 53.0}, {"member": "Co", "note": "Its final runs have a smearing of 0.03 eV, in place of our usual 0.1, unless this note says otherwise. Defects add very much in this crystal, as they do in semimetals. The value is only the slope at vanishing concentration, with the pure, cold crystal's Fermi level. A whole at.% would shift and blur the bands, and may add far less, as it may at room temperature. The small cell's value is 18% higher, so the large one's may not have converged. The functionals differ widely here. A magnetic defect's scattering depends on how near each puts its spin-split levels to the Fermi level, so the first one's value is no surer than the others'.", "r²SCAN": 76.0, "PBEsol": 169.0, "RPBE": 118.0}, {"member": "Ni", "note": "Its final runs have a smearing of 0.03 eV, in place of our usual 0.1, unless this note says otherwise. Defects add very much in this crystal, as they do in semimetals. The value is only the slope at vanishing concentration, with the pure, cold crystal's Fermi level. A whole at.% would shift and blur the bands, and may add far less, as it may at room temperature.", "r²SCAN": 140.0, "PBEsol": 121.0, "RPBE": 119.0, "LAK": 159.0}, {"member": "Cu", "note": "Its final runs have a smearing of 0.03 eV, in place of our usual 0.1, unless this note says otherwise. Defects add very much in this crystal, as they do in semimetals. The value is only the slope at vanishing concentration, with the pure, cold crystal's Fermi level. A whole at.% would shift and blur the bands, and may add far less, as it may at room temperature. The small cell's value is 17% higher, so the large one's may not have converged.", "r²SCAN": 78.7, "PBEsol": 65.5, "RPBE": 63.0, "LAK": 87.5}, {"member": "Ru", "note": "Its final runs have a smearing of 0.03 eV, in place of our usual 0.1, unless this note says otherwise. Defects add very much in this crystal, as they do in semimetals. The value is only the slope at vanishing concentration, with the pure, cold crystal's Fermi level. A whole at.% would shift and blur the bands, and may add far less, as it may at room temperature. The small cell's value is 17% higher, so the large one's may not have converged.", "r²SCAN": 402.0, "PBEsol": 342.0, "RPBE": 344.0, "LAK": 422.0}, {"member": "W", "note": "Its final runs have a smearing of 0.03 eV, in place of our usual 0.1, unless this note says otherwise. Defects add very much in this crystal, as they do in semimetals. The value is only the slope at vanishing concentration, with the pure, cold crystal's Fermi level. A whole at.% would shift and blur the bands, and may add far less, as it may at room temperature. The small cell's value is 82% higher, so the large one's may not have converged. Spin–orbit coupling, which these values lack, raises the small cell's by 16%. In r²SCAN, PBEsol, RPBE and LAK the program warns that the defect's disturbance fills the supercell.", "r²SCAN": 224.0, "PBEsol": 204.0, "RPBE": 195.0, "LAK": 227.0}], "agreement": {"margin": 0.1, "PBEsol against r²SCAN": {"on_each_member's_sign": {"agree": 13, "disagree": 0}, "on_each_pair's_order": {"agree": 74, "disagree": 4}, "mean_difference": -9.21, "mean_absolute_difference_as_percent_of_the_mean_size": 15.6, "mean_absolute_difference_in_changes_between_members_as_percent_of_their_mean_size": 25.0}, "RPBE against r²SCAN": {"on_each_member's_sign": {"agree": 13, "disagree": 0}, "on_each_pair's_order": {"agree": 74, "disagree": 4}, "mean_difference": -14.6, "mean_absolute_difference_as_percent_of_the_mean_size": 15.5, "mean_absolute_difference_in_changes_between_members_as_percent_of_their_mean_size": 23.0}, "LAK against r²SCAN": {"on_each_member's_sign": {"agree": 12, "disagree": 0}, "on_each_pair's_order": {"agree": 66, "disagree": 0}, "mean_difference": 7.85, "mean_absolute_difference_as_percent_of_the_mean_size": 6.1, "mean_absolute_difference_in_changes_between_members_as_percent_of_their_mean_size": 6.6}}}]}